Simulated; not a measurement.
{"step": "Al(CH3)2Cl* → Al(CH3)2* + Cl*", "covered_by": "CH3O*, 12 in the cell, or 8.6 a nm²", "face": "Al₃Ta(110)", "about": "Part of a network of reactions for the thermal atomic layer deposition of Al3Ta on itself. The slab was cut from the crystal at rev-vdW-DF2's lattice (a = 3.846, c = 8.550 Å), and is 8.1 Å thick, with its lowest 57% of atoms held and Al outermost. In rev-vdW-DF2 it had the lowest surface energy of 23 endings of 9 low-index faces that aren't polar, each in its smallest cell, at chemical potentials midway between those of the film's equilibria with its two neighbouring solids. In rev-vdW-DF2's tests of this slab with Cl, CO and an adatom, a finer k-mesh than the energies' moved an energy of adsorption by up to 0.01 eV (0.7%), a wider cell (where the site was the same) by 0.01 eV (0.6%), and more held layers by 0.04 eV (2.3%), where the percentages are of those energies' mean size.", "method": "Plane-wave PAW DFT in our DFT code. rev-vdW-DF2 made the structures and vibrations, from starts that learned potentials proposed, and r²SCAN+rVV10, optB88-vdW and RPBE are single points on those structures. optB88-vdW is close kin to rev-vdW-DF2, so their agreement shows little. RPBE has no dispersion, so it binds large fragments too weakly, to the slab and to each other. A star marks what is adsorbed. Energies are electronic, with no zero-point energy unless they say so. PET-MAD ran with D3 dispersion. The slab is Al66Ta18, with its lowest 48 atoms held, in a cell of 1.40 nm² by 27.5 Å, with a dipole correction. Its k-mesh is 2×2 shifted for structures and 3×3 for energies, which are extrapolated from a Gaussian smearing of 0.2 eV. Each energy had a search for lower electronic states. rev-vdW-DF2's also tested for a magnet, and the other methods have spin only where it found one. In a bond or a structure the slab's atoms are marked (s) and the layer's (l), and z is from the slab's highest atom under the layer alone. Atoms count as bonded within 1.22 times the sum of their covalent radii plus 0.1 Å, and hollows of different stacking aren't told apart. Wavenumbers are with the slab held still, so by the reduced mass the stretch of a bond to one of its atoms is too low, by up to about half where that atom is much the lighter. The layer is held still too, so the stretch of a heavy atom's bond to one of its light atoms can be several times too low. The layer's copies are spectators, and whatever the equation names is added to them. Every structure has that same count, which stay whole on the slab but are arranged anew, and its energy is taken against the layer alone, as its own search arranged it, which needn't be the lowest way. What is added can squeeze the spectators into the rest of a small cell, which can cost more than on a wide face at this coverage. Only a metal atom that is added, bare or in a complex, may bond to spectators, and not if one of its ligands is their like. Any other bond to one counts as another species, and so as another step. Whether such a layer would form, or last at a process's temperature, isn't tested here. Each reactant and product is at its lowest found, in a cell of its own with the whole layer. But Al(CH3)2Cl* was sought by landing the free molecule, so a lower form may lie behind a barrier. A path may pass through such a form, and the values still count from the given one.", "the_layer_alone_in_rev-vdW-DF2": {"copies_by_their_bonds": {"O to 2 Al": 12}}, "search": "The learned potential PET-MAD began 18 scans and 40 guesses with the bonds half made, tried tops in 64 further arrangements of the spectators, and refined the lowest. A further search put DFT's top on the clean face among the spectators. DFT tried only the lowest few paths, and a lower one may exist. Moves between sites, of the spectators too, are taken to be faster than the step.", "known_errors": ["Against 15 barriers of small molecules on Ru, Rh, Ir and NiAl, derived from measurements (three are those of functionals that match molecular beams, one of them RPBE), the mean absolute error was 0.41 eV (46% of the mean size) in rev-vdW-DF2, 0.50 (55%) in r²SCAN+rVV10, 0.35 (39%) in optB88-vdW and 0.16 (18%) in RPBE. On average rev-vdW-DF2 put the 7 from the gas 0.56 eV (77%) too low, the 5 splittings on the surface 0.29 eV (31%) too low and the 3 recombinations 0.28 eV (22%) too high. In rev-vdW-DF2, 29 differences between them of over 0.2 eV (0.87 on average) were 58% off, and 86% had the right sign. So rev-vdW-DF2 missed our pass mark (0.2 eV and 25%, with differences under 50% off and 85% right in sign). RPBE met it. Trends between faces are barely tested. No measured case had a halogen, a precursor or a large ligand, or was on Mo or a silicide.", "In all 26 whole reactions that were checked against tabulated enthalpies (of metal halides, carbonyls and RuO₄), all four methods put the way from the gaseous precursor to the film too far uphill, by a mean 1.6 to 1.9 eV a molecule (47% to 57% of the mean size). Their spread doesn't show this error, and how it's shared among the steps is unknown.", "That check is of clean faces. Among spectators only two values were checked, water's binding among O on Ru and CO's barrier to burning among O on Rh (with 0.44 of a layer, against the measured 0.5), and the mean absolute error was 0.18 eV (20% of the mean size) in rev-vdW-DF2, 0.33 (37%) in r²SCAN+rVV10, 0.18 (21%) in optB88-vdW and 0.27 (30%) in RPBE. These are too few for a pass.", "A lower arrangement may exist. A fragment that is no step's reactant has seldom had such a start.", "Of 161 random states and tops on covered faces, a search twice as long from another seed found one lower by over 0.1 eV for 29 (18%), by 1.12 eV at most, and only a higher one for 25. It found one for 1 of the 2 that had none.", "In 14 random cases with no spin in the narrower cells, VASP's r²SCAN+rVV10 gave the saddles' heights over their two ends within 0.008 eV of this program's on average (1.0% of their mean size), and 0.04 eV at worst."], "outcome": "The top is a saddle that was converged on DFT's forces, with a negative curvature along its mode. DFT relaxations from its two sides gave the structures before and after it. Those could stop at 0.05 eV/Å, so either may be a shelf and no true minimum.", "top_above_the_reactants_eV": {"covered": {"rev-vdW-DF2": 2.04, "r²SCAN+rVV10": 2.05, "optB88-vdW": 2.0, "RPBE": 3.81, "range": "1.81 eV, 73% of their mean size (0.05 eV without RPBE)"}, "clean": {"r²SCAN+rVV10": 0.62, "optB88-vdW": 0.59, "RPBE": 0.52}}, "top_above_the_free_molecule_eV": {"covered": {"rev-vdW-DF2": 1.56, "r²SCAN+rVV10": 1.5, "optB88-vdW": 1.36, "RPBE": 4.03, "range": "2.67 eV, 126% of their mean size (0.20 eV without RPBE)", "signs": "agree"}, "clean": {"r²SCAN+rVV10": -1.07, "optB88-vdW": -0.89, "RPBE": -0.11}}, "rise_of_the_top_from_the_clean_face_eV": {"r²SCAN+rVV10": 2.57, "optB88-vdW": 2.26, "RPBE": 4.14, "signs": "agree"}, "rates": {"about": "By transition-state theory, at kT/h over the highest in free energy of the top and the two sides, with no tunnelling, diffusion or count of equivalent paths. Where two fragments meet, a constant is per site, and is to be multiplied by both coverages. The adsorbate's atoms vibrate harmonically on a rigid slab, with imaginary modes and those under 50 cm⁻¹ raised to that, which understates the entropy of what is loosely bound. They leave out the layer's own vibrations and the entropy of its arrangements. The products apart have no energy here, so no rise to them is counted.", "°C": [200, 300, 400], "forward": {"rev-vdW-DF2_zero_point_change_to_the_top_eV": 0.06, "rev-vdW-DF2_prefactor_over_the_top_at_300_°C_per_s": "4.2e+09", "log10_rate_constant_per_s": {"rev-vdW-DF2": [-12.6, -8.8, -6.1], "r²SCAN+rVV10": [-12.7, -8.9, -6.2], "optB88-vdW": [-12.2, -8.4, -5.8], "RPBE": [-31.5, -24.4, -19.4], "range": [19.3, 16.0, 13.6], "range_without_RPBE": [0.5, 0.5, 0.4]}}, "from_the_gas": {"about": "Of an ideal gas that is trapped at every collision, and then either leaves or takes this step, on 15 sites a nm². It assumes a free way to where the path begins, which may be a ready hole in the layer, so the real chance may be orders of magnitude lower.", "collisions_per_site_and_s_at_10_Pa": [8400.0, 7600.0, 7000.0], "log10_chance_per_collision_if_the_way_in_is_free": {"rev-vdW-DF2": [-25.3, -22.2, -19.9], "r²SCAN+rVV10": [-24.6, -21.6, -19.4], "optB88-vdW": [-23.2, -20.4, -18.4], "RPBE": [-51.5, -43.8, -38.4], "range": [28.3, 23.4, 20.0], "range_without_RPBE": [2.1, 1.8, 1.5]}}}, "in_rev-vdW-DF2": {"apart": {"Al(CH3)2Cl*": "it lies clear of the slab", "Al(CH3)2*": "no bond to the slab; Al to a spectator's O (×2)"}, "along_the_path": {"before": {"eV_against_the_top_on_the_structures_mesh": -0.16, "parting_Al1–Cl10_Å": 2.75, "bonded": "Al to 3 Al and 1 Ta; C to 1 Al; Cl to 1 Al"}, "top": {"eV_against_the_top_on_the_structures_mesh": 0.0, "parting_Al1–Cl10_Å": 3.25, "bonded": "Al to 2 Al and 1 Ta; C to 1 Al; Cl to 1 Al; Al to a spectator's O"}, "after": {"eV_against_the_top_on_the_structures_mesh": -0.03, "parting_Al1–Cl10_Å": 3.43, "bonded": "Al to 2 Al and 1 Ta; C to 1 Al; Cl to 1 Al; Al to a spectator's O"}}, "at_the_top": {"bonds_to_the_slab_Å": {"Al1–Al(s)": [2.65, 2.78], "Al1–Ta(s)": [2.8], "C2–Al(s)": [2.46], "Cl10–Al(s)": [2.34]}, "own_bonds_Å": {"Al1–C2": 2.09, "Al1–C6": 2.0}, "bader_charge_e": -0.87, "bader_charges_e": {"Al1": 1.51, "C2": -0.76, "C6": -0.63, "Cl10": -0.82}, "work_function_eV": {"the_layer_alone": 2.62, "with_it": 2.58}, "wavenumbers_cm-1": "103 131 146 156 187 206 217 232 263 305 340 361 497 568 597 626 673 699 1155 1187 1387 1398 1407 1443 2936 2947 2978 3032 3064 3130", "to_the_nearest_spectators_Å": ["Al1–O(l) 2.36", "H5–H(l) 1.68", "H7–H(l) 1.88", "H3–H(l) 2.08"], "structure_Å": "Al1 0.00 0.00 1.29; C2 -1.36 -1.42 2.00; H3 -1.54 -2.48 1.78; H4 -0.99 -1.44 3.03; H5 -2.34 -0.92 1.99; C6 0.94 0.33 3.02; H7 2.00 0.16 2.84; H8 0.63 -0.38 3.79; H9 0.86 1.34 3.43; Cl10 1.18 -2.93 2.04; Ta(s) 0.81 0.08 -1.39; Al(s) -0.40 2.34 -0.16; Al(s) -0.56 -2.11 -0.22; Al(s) 2.25 -2.10 0.13; O(l) -1.67 1.64 1.64; H(l) -3.59 0.16 1.72; H(l) 3.77 0.78 3.01; H(l) -3.25 -3.17 2.74"}}, "notes": ["Al(CH3)2Cl* is bound differently on the clean face (Al to 3 Al and 1 Ta; C to 1 Al; Cl to 1 Al), so the two faces' values are of unlike states.", "Al(CH3)2* is bound differently on the clean face (Al to 4 Al and 1 Ta), so the two faces' values are of unlike states.", "On the clean face, the saddle's mode hardly changes the reacting Al–Cl distance, so it's mainly another motion, such as a turn, a slide or an approach to the slab.", "In RPBE the reactant lies above the free molecule at this structure, so barriers and rates from that state mean little there."], "doubts": ["Some of these results are doubtful; see the notes after them."], "notes_on_the_results": {"doubts": ["In rev-vdW-DF2 1 of 5 starts of Al(CH3)2Cl* didn't stay as they were. The lowest of those became Al(CH3)Cl* + CH3*, 2.04 eV above the given state, which may be short-lived.", "Al(CH3)2*, with the layer, moves an atom of the slab by about 1.41 Å, so it doesn't simply lie on the face as that was cut.", "In rev-vdW-DF2 1 of 5 starts of Al(CH3)2* didn't stay as they were. The lowest of those moved an atom of the surface by 1.9 Å, 0.97 eV above the given state.", "On a rigid slab the saddle has no imaginary mode, so its lowest one is left out of the rates.", "The top, with the layer, moves an atom of the slab by about 1.5 Å, so it doesn't simply lie on the face as that was cut."]}, "run_times": ["a search for a fragment's layers with the learned potential PET-MAD (194 atoms): 5,577 s on 16 vCPUs (Intel Xeon).", "anneals by molecular dynamics, and relaxations with a learned potential, and not DFT (144 atoms): 123 s on one shared H100.", "relaxations with a learned potential, and not DFT (144 atoms): 2 s on one shared H100.", "rev-vdW-DF2 relaxation of a slab in our DFT code, 5 runs (144 atoms): 118 to 704 s each on 16 vCPUs (AMD EPYC, Intel Xeon).", "rev-vdW-DF2 single point on a slab in our DFT code, with a search for lower electronic states, 4 runs (144 to 154 atoms): 54 to 410 s each on 16 vCPUs (AMD EPYC, Intel Xeon).", "a search for a fragment's poses with the learned potential PET-MAD (94 atoms): 876 s on 16 vCPUs (AMD EPYC).", "a search for a step's saddles with the learned potential PET-MAD, 3 runs (94 to 154 atoms): 1,428 to 2,638 s each on 16 vCPUs (AMD EPYC).", "a search for a fragment's poses among spectators with the learned potential PET-MAD (154 atoms): 1,885 s on 16 vCPUs (Intel Xeon).", "rev-vdW-DF2 search for a saddle and its ends in our DFT code, with the learned potential PET-MAD choosing the steps, 2 runs (154 atoms): 2,024 to 2,695 s each on 16 vCPUs (Intel Xeon).", "r²SCAN+rVV10 single point on a slab in our DFT code, with a search for lower electronic states, 2 runs (144 to 154 atoms): 158 to 189 s each on 16 vCPUs (AMD EPYC).", "optB88-vdW single point on a slab in our DFT code, with a search for lower electronic states, 2 runs (144 to 154 atoms): 106 to 142 s each on 16 vCPUs (Intel Xeon).", "RPBE single point on a slab in our DFT code, with a search for lower electronic states, 2 runs (144 to 154 atoms): 50 to 103 s each on 16 vCPUs (AMD EPYC, Intel Xeon).", "rev-vdW-DF2 force constants of an adsorbate by finite differences in our DFT code, 2 runs (154 atoms): 944 to 1,947 s each on 16 vCPUs (Intel Xeon)."]}